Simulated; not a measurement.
{"formula": "LaNbGe", "space_group": "P4/nmm", "property": "relaxed structure and formation energy", "method": {"name": "r²SCAN", "program": "dft", "known_error": "On alloys and other crystals with few anions or none in our tests, it missed measured formation enthalpies by 0.05 eV per atom and volumes by 1.5% on average. Its competing phases and elements may have used any of our builds. Put on one zero, their energies agreed within 0.13 meV per atom in nine of ten, but about one magnetic run in fifty ended in another state."}, "notes": ["A learned potential took the relaxation's first steps, and DFT finished it. No distortion of lower symmetry was looked for, except any that an order of spins or orbitals brings, so the crystal may be unstable against one.", "The hull is built from a list of measured and predicted phases of these elements, in the same method. Most of those were relaxed by a learned potential and then loosely by DFT, which in a few left the potential's cell as it was.", "In our tests the cohesive energies of 22 transition metals missed by 0.4 eV per atom on average, and a compound carries its elements' errors in proportion.", "The states at the Fermi level are averaged over about 0.1 eV.", "The formation energy is relative to double hcp La, bcc Nb and diamond Ge.", "Our list of phases has no other structure of this formula, so none was compared.", "r²SCAN can give a metal moments that are too large, or that the real one lacks, and can choose the wrong order."], "caution": "Some of these results are doubtful; see the notes after them.", "values": {"formation_energy_eV_per_atom": -0.657, "energy_above_hull_meV_per_atom": 39, "cohesive_energy_eV_per_atom": 5.4, "band_gap_eV": 0.0, "states_at_fermi_level_per_eV_per_atom": 0.48, "unenhanced_sommerfeld_coefficient_mJ_per_K2_per_mol_of_atoms": 1.12, "density_g_per_cm3": 7.07, "volume_Å3_per_atom": 23.84, "magnetic_order": "ferromagnetic", "kind_of_order_is_decided_in_this_method": false, "net_moment_μB_per_formula_unit": 0.67, "dimensions_of_bonding": 3, "is_polar": false, "nearest_neighbours_Å": {"Nb–Ge": 2.76, "La–Ge": 3.11}, "neighbours": {"La": "5 Ge (4 at 3.11 and 1 at 3.68 Å), 4 Nb at 3.63 Å and 4 La at 3.85 Å", "Nb": "4 Ge at 2.76 Å, 4 Nb at 2.90 Å and 4 La at 3.63 Å", "Ge": "4 Nb at 2.76 Å and 5 La (4 at 3.11 and 1 at 3.68 Å)"}, "lowest_mixture_of_other_formulas": [{"formula": "La4Ge3", "space_group": "I-43d", "share_of_atoms": 0.583, "formation_energy_eV_per_atom": -0.974, "structure_is_by_analogy": true}, {"formula": "Nb2Ge", "space_group": "Pnma", "share_of_atoms": 0.25, "formation_energy_eV_per_atom": -0.511, "structure_is_from": "Alexandria"}, {"formula": "Nb", "share_of_atoms": 0.167}], "energy_above_that_mixture_meV_per_atom": 39}, "structure": {"origin_choice": 2, "cell": {"a": 4.096, "c": 8.527}, "sites": [["La", "2c", 0.25, 0.25, 0.3509], ["Nb", "2a", 0.75, 0.25, 0], ["Ge", "2c", 0.25, 0.25, 0.7823]], "relaxed_in": "r²SCAN", "before_relaxation": {"source": "a calculated one from the Alexandria database", "space_group": "P4/nmm", "origin_choice": 2, "cell": {"a": 4.108, "c": 8.458}, "sites": [["La", "2c", 0.25, 0.25, 0.3508], ["Nb", "2a", 0.75, 0.25, 0], ["Ge", "2c", 0.25, 0.25, 0.7784]]}}, "notes_on_the_results": {"notes": ["The magnetic order is undecided, since a rougher run with opposed spins, which are slight within the atomic spheres, ended near or below parallel spins and wasn't followed up."]}, "run_times": {"relaxation_and_ground_state": ["The learned potential PET-MAD, first guess at the structure, which DFT may not use (6 atoms): 16 s on 4 vCPUs (AMD EPYC).", "r²SCAN single point, 10 runs: from 6 s (6 atoms, 294 k-points, light settings) to 34 s (12 atoms, 196 k-points, spin-polarised, light settings) on 4 vCPUs (AMD EPYC), summing to 2.7 min.", "r²SCAN single point, 3 runs (12 atoms, spin-polarised): from 13 s (150 k-points, light settings) to 20 s (288 k-points) on 16 vCPUs (AMD EPYC), summing to 48 s.", "r²SCAN relaxation, 2 runs (spin-polarised): 12 s (6 atoms, 294 k-points, 6 steps) and 21 s (12 atoms, 288 k-points, 4 steps) on 16 vCPUs (AMD EPYC).", "r²SCAN single point with band energies (6 atoms, 576 k-points, bands at 160 k-points, spin-polarised): 16 s on 16 vCPUs (AMD EPYC).", "Together these used 38 vCPU-minutes."]}}